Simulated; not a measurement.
{"formula": "Ba3NiTa2O9", "space_group": "P-3m1", "property": "phonon spectrum", "method": {"name": "harmonic phonons by finite displacements in r²SCAN+U", "program": "The DFT code for the forces and phonopy 4.13 for the interpolation, with our own scripts for the force constants and sums", "known_error": "In our tests of r²SCAN on magnetic insulators, mostly with a U, the highest optical frequency at Γ, without any longitudinal shift, was typically 1% from the measured one and at worst 35% (17 crystals), and the entropy, which lacks the spins' part, up to 22% too low (4)."}, "notes": ["The force constants are from frozen waves at 6 distinct wavevectors, on a superlattice that is at least 11 Å across.", "Its magnetic state has less symmetry than its space group, as has any distortion that comes with it, which can split modes, and where it makes two kinds of one named point, the softer is listed.", "The LO–TO splitting is from Born charges and ε∞ found by perturbation theory with PBEsol+U, on the crystal as relaxed in PBEsol+U, with a U of 6.2 eV on Ni, so the longitudinal modes and the highest frequency are less sure than the rest.", "The optical frequencies at Γ are without the shift of the longitudinal modes.", "The sums over the modes are given whether or not the crystal survives to each temperature, and leave out anharmonicity, thermal expansion and the spins' part.", "An instability between the calculated wavevectors could be missed, as could a weak one to a uniform strain.", "The Debye temperature is that of a Debye spectrum with the same mean frequency, and can lie far from the usual one, which rests on the sound waves.", "The dispersion's lines are in the reciprocal axes of the conventional cell, and run from Γ up to the wave that doubles the primitive cell. A point with * is interpolated, which is least sure for the lowest branches, and can make a real mode imaginary. At ζ = 0 the longitudinal modes have their shift for that direction. The moments make some equivalent directions unlike. Each line is only one of those, and its indices don't say which.", "The values leave out spin–orbit coupling.", "The remaining notes are on the crystal's structure and ground state.", "In our tests on oxides of divalent Mn or Ni, the gap in r²SCAN with a U was mostly too narrow, by up to 1.8 eV.", "r²SCAN+U can choose the wrong magnetic order, or give one to a crystal that really has none."], "values": {"has_imaginary_modes": false, "highest_frequency_cm-1": 823, "optical_frequencies_at_gamma_cm-1": [99, 101, 101, 105, 112, 112, 133, 135, 135, 160, 160, 167, 167, 178, 187, 213, 216, 222, 222, 234, 234, 262, 262, 273, 275, 275, 283, 378, 379, 411, 411, 426, 433, 515, 515, 556, 576, 576, 615, 615, 791, 813], "highest_longitudinal_frequency_at_gamma_cm-1": 814, "frequencies_at_zone_boundary_cm-1": {"A": [56, 56, 77, 77, 98, 117, 121, 121, 127, 134, 134, 134, 138, 143, 143, 151, 151, 161, 222, 222, 227, 227, 232, 237, 260, 285, 285, 302, 302, 353, 353, 415, 417, 417, 426, 451, 506, 506, 587, 587, 611, 611, 707, 769, 823], "M": [79, 81, 83, 93, 95, 97, 98, 103, 120, 133, 143, 157, 158, 160, 166, 176, 185, 206, 211, 229, 233, 243, 266, 272, 275, 301, 323, 331, 346, 350, 361, 369, 379, 432, 445, 455, 497, 507, 527, 593, 606, 622, 740, 780, 796], "L": [85, 87, 88, 92, 97, 101, 101, 105, 126, 133, 139, 159, 162, 168, 174, 186, 186, 197, 204, 216, 253, 259, 260, 261, 263, 293, 304, 321, 327, 351, 370, 377, 388, 433, 437, 448, 501, 504, 535, 577, 616, 625, 730, 779, 797]}, "dispersion_cm-1": {"(ζ, 0, 0)": {"ζ = 0": [0, 0, 0, 99, 101, 101, 105, 112, 112, 133, 135, 141, 160, 160, 167, 169, 178, 187, 213, 216, 222, 228, 234, 262, 262, 271, 273, 275, 283, 378, 379, 411, 411, 422, 426, 433, 515, 556, 560, 576, 576, 615, 698, 791, 813], "ζ = 1/4*": [50, 51, 90, 92, 97, 101, 103, 109, 110, 133, 134, 143, 160, 163, 165, 183, 194, 195, 199, 208, 229, 251, 252, 262, 266, 283, 289, 303, 305, 369, 372, 392, 402, 428, 437, 443, 506, 526, 542, 584, 605, 612, 717, 789, 804], "ζ = 1/2": [79, 81, 83, 93, 95, 97, 98, 103, 120, 133, 143, 157, 158, 160, 166, 176, 185, 206, 211, 229, 233, 243, 266, 272, 275, 301, 323, 331, 346, 350, 361, 369, 379, 432, 445, 455, 497, 507, 527, 593, 606, 622, 740, 780, 796]}, "(ζ, ζ, 0)": {"ζ = 0": [0, 0, 0, 99, 101, 101, 105, 112, 112, 133, 135, 141, 160, 160, 167, 169, 178, 187, 213, 216, 222, 228, 234, 262, 262, 271, 273, 275, 283, 378, 379, 411, 411, 422, 426, 433, 515, 556, 560, 576, 576, 615, 698, 791, 813], "ζ = 1/3*": [80, 86, 86, 88, 97, 97, 100, 106, 106, 137, 144, 144, 176, 176, 176, 178, 192, 192, 216, 216, 218, 276, 276, 280, 286, 328, 329, 329, 340, 340, 356, 356, 358, 445, 445, 449, 494, 520, 520, 588, 588, 631, 750, 786, 786], "ζ = 1/2": [79, 81, 83, 93, 95, 97, 98, 103, 120, 133, 143, 157, 158, 160, 166, 176, 185, 206, 211, 229, 233, 243, 266, 272, 275, 301, 323, 331, 346, 350, 361, 369, 379, 432, 445, 455, 497, 507, 527, 593, 606, 622, 740, 780, 796]}, "(0, 0, ζ)": {"ζ = 0": [0, 0, 0, 100, 101, 101, 105, 112, 112, 135, 135, 147, 160, 160, 167, 167, 178, 187, 213, 222, 222, 228, 234, 234, 262, 262, 273, 275, 275, 378, 379, 411, 411, 419, 426, 441, 515, 515, 576, 576, 615, 615, 682, 791, 814], "ζ = 1/4*": [35, 35, 69, 90, 90, 100, 114, 117, 117, 138, 138, 143, 149, 149, 151, 159, 159, 190, 215, 222, 222, 228, 228, 235, 268, 276, 276, 286, 286, 367, 367, 415, 415, 419, 423, 447, 510, 510, 582, 582, 613, 613, 693, 781, 819], "ζ = 1/2": [56, 56, 77, 77, 98, 117, 121, 121, 127, 134, 134, 134, 138, 143, 143, 151, 151, 161, 222, 222, 227, 227, 232, 237, 260, 285, 285, 302, 302, 353, 353, 415, 417, 417, 426, 451, 506, 506, 587, 587, 611, 611, 707, 769, 823]}}, "density_of_states": {"bin_width_cm-1": 50, "percent_of_modes": [0, 11, 14, 14, 8, 11, 7, 6, 8, 1, 5, 3, 4, 0, 2, 3, 1]}, "mean_frequency_cm-1": 305, "mean_frequency_by_element_cm-1": {"Ba": 112, "Ni": 202, "Ta": 184, "O": 408}, "debye_temperature_of_the_mean_frequency_K": 586, "widest_gap_cm-1": 51, "branch_groups": [{"branches": 36, "range_cm-1": [0, 455], "kinetic_energy_percent": {"O": 51, "Ba": 25, "Ta": 16}}, {"branches": 6, "range_cm-1": [494, 631], "kinetic_energy_percent": {"O": 97}}, {"branches": 1, "range_cm-1": [682, 750], "kinetic_energy_percent": {"O": 95}}, {"branches": 2, "range_cm-1": [769, 823], "kinetic_energy_percent": {"O": 99}}], "zero_point_energy_meV_per_atom": 56.8, "vibrational_free_energy_meV_per_atom": {"50 K": 57, "100 K": 54, "200 K": 43, "298 K": 22, "600 K": -77, "1000 K": -266}, "vibrational_entropy_J_per_K_mol_atoms": {"50 K": 1.8, "100 K": 6.5, "200 K": 15.9, "298 K": 23.4, "600 K": 38.9, "1000 K": 51.2}, "isochoric_heat_capacity_J_per_K_mol_atoms": {"50 K": 4.1, "100 K": 10.1, "200 K": 17.0, "298 K": 20.3, "600 K": 23.5, "1000 K": 24.4}, "isochoric_specific_heat_at_298_K_J_per_g_K": 0.311, "mean_on_site_force_constant_N_per_m": {"Ba": 117, "Ni": 153, "Ta": 506, "O": 188}, "rms_displacement_along_one_axis_at_298_K_Å": {"Ba": 0.075, "Ni": 0.066, "Ta": 0.053, "O": 0.081}, "rms_displacement_along_one_axis_at_0_K_Å": {"Ba": 0.035, "Ni": 0.039, "Ta": 0.026, "O": 0.057}, "rms_displacement_by_axis_at_298_K_Å": {"Ba": {"c": 0.075, "perpendicular to c": 0.075}, "Ni": {"c": 0.067, "perpendicular to c": 0.066}, "Ta": {"c": 0.051, "perpendicular to c": 0.054}, "O": {"c": 0.08, "perpendicular to c": 0.081}}}, "structure": {"cell": {"a": 5.764, "c": 7.091}, "sites": [["Ba", "1a", 0, 0, 0], ["Ba", "2d", "1/3", "2/3", 0.3387], ["Ni", "1b", 0, 0, 0.5], ["Ta", "2d", "1/3", "2/3", 0.8233], ["O", "3e", 0.5, 0, 0], ["O", "6i", 0.1715, 0.8285, 0.6751]], "relaxed_in": "r²SCAN+U (U = 2.4 eV on Ni)", "starting_structure": "a measured one from the Crystallography Open Database"}, "ground_state": {"method": "r²SCAN+U", "program": "dft", "energy_above_hull_meV_per_atom": 0, "magnetic_order": "antiferromagnetic"}, "notes_on_the_results": {"notes": ["The zone's boundary is listed only where a wave doubles the cell. The softest mode there has 47% of its kinetic energy on Ba, 42% on Ta and 10% on O, and moves the atoms mostly perpendicular to c. Ba moves furthest.", "The forces are those of its calculated antiferromagnetic order at 0 K."]}, "run_times": {"this_property": ["r²SCAN+U single point, 132 runs (spin-polarised): from 18 s (30 atoms, 32 k-points) to 1.8 min (60 atoms, 16 k-points) on 16 vCPUs, summing to 89 min.", "PBEsol+U single point (30 atoms, 24 k-points, spin-polarised): 14 s on 4 vCPUs (AMD EPYC).", "PBEsol+U single point (30 atoms, 96 k-points, spin-polarised): 26 s on 16 vCPUs (AMD EPYC).", "PBEsol+U relaxation (30 atoms, 24 k-points, spin-polarised, 5 steps): 12 s on 16 vCPUs (AMD EPYC).", "PBEsol+U single point with band energies, 3 runs (30 atoms, 96 k-points, spin-polarised): from 25 s (bands at 10 k-points) to 35 s (bands at 27 k-points) on 16 vCPUs (AMD EPYC), summing to 89 s.", "PBEsol+U DFPT permittivity and Born charges with their ground state (30 atoms, 24 k-points, 160-point k-mesh for the field's response in a reduced basis, spin-polarised): 7.6 min on 32 vCPUs (AMD EPYC).", "phonopy, phonon spectrum and thermal properties from given force constants (15 atoms): 19 s on 4 vCPUs (Intel Xeon).", "phonopy, phonon density of states from given force constants (15 atoms): 9 s on 4 vCPUs (Intel Xeon).", "phonopy, phonon dispersion from given force constants (15 atoms): 2 s on 4 vCPUs (Intel Xeon).", "Together these used 28 vCPU-hours."]}}